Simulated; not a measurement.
{"formula": "Sr2MnO3Br", "space_group": "P4/nmm", "property": "magnetic ground state among collinear orders", "method": {"name": "r²SCAN+U+rVV10 (U = 1.7 eV on Mn)", "program": "dft", "known_error": "On oxides and halides with a U in our tests, it told rightly whether a magnet has a net moment or is an antiferromagnet in 158 of 184, missed measured ordered moments by 0.3 μB on average, and gave an order to 10 of 11 that really have none. Its competing phases and elements may have used any of our builds. Put on one zero, their energies agreed within 0.13 meV per atom in nine of ten, but about one magnetic run in fifty ended in another state."}, "notes": ["The moments are spins alone, and a site's is that within a sphere whose radius is about 0.4 of its atom's shortest bond.", "A label such as O1 counts that element's sites, in the structure's order.", "The polarisation is averaged over about 0.1 eV."], "caution": "Some of these results are doubtful; see the notes after them.", "structure": {"origin_choice": 2, "cell": {"a": 3.874, "c": 15.504}, "sites": [["Sr", "2c", 0.25, 0.25, 0.0864], ["Sr", "2c", 0.25, 0.25, 0.3214], ["Mn", "2c", 0.25, 0.25, 0.8017], ["O", "2c", 0.25, 0.25, 0.9299], ["O", "4f", 0.75, 0.25, 0.2162], ["Br", "2c", 0.25, 0.25, 0.5856]], "relaxed_in": "r²SCAN+U+rVV10 (U = 1.7 eV on Mn)", "starting_structure": "a calculated one, made by putting other elements into a structure from the Materials Project or the Crystallography Open Database and relaxing it with the learned potential PET-OMat"}, "values": {"magnetic_order": "ferromagnetic", "kind_of_order_is_decided_in_this_method": false, "net_moment_μB_per_formula_unit": 4.0, "magnetisation_T": 0.4, "site_moments_μB": {"Mn": 3.35, "O1": 0.09}, "spin_polarisation_at_fermi_level_percent": 100, "whole_band_gap_of_the_insulating_spin_eV": 3.67, "list_of_orders": [{"order": "parallel spins", "energy_meV_per_magnetic_atom": 0}, {"order": "spins opposed in none of the Mn–Mn pairs at 3.88 Å, none at 6.73 Å and all at 9.74 Å", "energy_meV_per_magnetic_atom": 0.1}, {"order": "spins opposed in none of the Mn–Mn pairs at 3.88 Å, all at 6.73 Å and none at 9.74 Å", "energy_meV_per_magnetic_atom": 7.9}, {"order": "spins opposed in none of the Mn–Mn pairs at 3.88 Å, all at 6.73 Å and all at 9.74 Å", "energy_meV_per_magnetic_atom": 9.0}, {"order": "spins opposed in all of the Mn–Mn pairs at 3.88 Å, half at 6.73 Å and half at 9.74 Å", "energy_meV_per_magnetic_atom": 43}]}, "ground_state": {"method": "r²SCAN+U+rVV10", "program": "dft", "energy_above_hull_meV_per_atom": 10}, "notes_on_the_results": {"notes": ["By their coarse meshes of k-points, the list's energies can be several meV off.", "The magnetic order is undecided, since the lowest states are too close to rank with confidence. One of them has opposed spins and no net moment, and the values are for another. The pairs that O bridges at over 140° are Mn–O–Mn at 3.87 Å (164°).", "This is the lowest state found from seven collinear starts. The list's distances and energies, per Mn, are from rougher runs with fewer k-points, on the structure relaxed from parallel spins. With the two compared states relaxed and with the full k-points, the best other state lies within 0.1 meV per Mn of it. The list leaves out further states, from +23 up.", "The Mn ions lie on a symmetry axis and, by a rough count from the net moment, may have their d level partly filled, and no run started from a Jahn–Teller distortion that alternates from ion to ion. So r²SCAN+U+rVV10 could have missed a gap that needs such a distortion, or an order of the orbitals or charges.", "The electrons with a U may settle in several states, and this is the lowest that a search found in this cell.", "It is a half-metal, with its gap in the minority spin.", "The crystal comes out as a metal with its U, which suits insulators: a U favours moments, and an order of charges or orbitals that would open a gap can be missed."]}}